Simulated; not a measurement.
{"formula": "In7AlSb8", "space_group": "F-43m", "property": "barrier to an ion's migration", "of": {"ion": "Sb", "charge": -3, "mechanism": "vacancy", "path": "the easiest"}, "method": {"name": "r²SCAN+rVV10 in a supercell, on paths from nudged elastic bands in the learned potential PET-OMat", "program": "The DFT code, with UPET 0.3.1 and ASE 3.30 for the paths", "known_error": "Ions with a charge of over 2, whose supercells err more, weren't tested against measurements, but plain r²SCAN missed 15 measured barriers of other vacancies by 0.12 eV on average."}, "notes": ["Within one search, any second potential only recalculates the energies, with no atom moved, and its figures aren't given here.", "The values leave out spin–orbit coupling.", "The remaining notes are on the crystal's structure and ground state.", "The ground state's two gaps alone don't show whether spin–orbit coupling has inverted the bands.", "With spin–orbit coupling a gap in r²SCAN+rVV10 is usually too narrow, unless the bands are inverted, so it needn't be nearer the real one than the gap without."], "caution": "Some of these results are doubtful; see the notes after them.", "structure": {"cell": {"a": 12.947}, "sites": [["In", "4a", 0, 0, 0], ["In", "24g", 0.0008, 0.25, 0.25], ["Al", "4b", 0.5, 0.5, 0.5], ["Sb", "16e", 0.3792, 0.3792, 0.3792], ["Sb", "16e", 0.875, 0.875, 0.875]], "relaxed_in": "r²SCAN+rVV10", "starting_structure": "an ordered model of a disordered alloy, made by putting other elements into a structure from the Materials Project or the Crystallography Open Database and relaxing it with the learned potential PET-OMat"}, "values": {"barrier_eV": null}, "ground_state": {"method": "r²SCAN+rVV10", "program": "dft", "energy_above_hull_meV_per_atom": 5, "magnetic_order": "none"}, "notes_on_the_results": {"notes": ["No barrier is given, since with the charge of Sb as a simple ion, the vacancy's supercell has no gap left, so either that isn't its charge or the supercell is too small.", "The search ran in the learned potential PET-OMat, in a supercell of 64 atoms that repeats every 12.9 Å, with the crystal's lattice held. The vacancy is made by removing Sb³⁻, against a uniform background charge. A real vacancy may take a lower charge than that.", "As the potential relaxes it in this supercell, without DFT, the vacancy is lowest at Sb2. It is 0.42 eV higher at Sb1.", "Energies are counted from the vacancy's lowest form, and the potential's values, in the same supercell, are in brackets. Those come from structures that the potential relaxed and DFT didn't. The vacancy's hops calculated in r²SCAN+rVV10 are one from Sb2 to Sb2, of 4.58 Å along ⟨110⟩, with its saddle at 1.80 eV (1.30); another from Sb2 to Sb2, of 4.58 Å along ⟨110⟩, at 1.91 eV (1.39).", "The potential's own energies, on structures that it relaxed and DFT didn't, give 1.39 eV in this supercell. Taken as they stand, DFT's give a path in all three directions at 1.91 eV. That figure fails a check, so it may be far off, and doesn't count as a value.", "The remaining notes are on the crystal's structure and ground state.", "In r²SCAN+rVV10, a gap as narrow as this crystal's is often half the real one, or less."]}, "run_times": {"this_property": ["The learned potential PET-MAD, relaxations and nudged elastic bands for a vacancy's hops (63 atoms, at least 4 paths, minima and saddles relaxed again with 255 atoms): 11 min on 16 vCPUs (AMD EPYC).", "The learned potential PET-OMat, relaxations and nudged elastic bands for a vacancy's hops (63 atoms, at least 7 paths, minima and saddles relaxed again with 255 atoms): 9.8 min on 16 vCPUs (AMD EPYC).", "The learned potential PET-OMat, finite-difference Hessian to precondition DFT's steps, 3 runs (63 atoms): 33 to 46 s each on 4 vCPUs (AMD EPYC), summing to 2.0 min.", "r²SCAN+rVV10 single point, 8 runs (63 atoms, 4 k-points, charged cell): 12 to 33 s each on 16 vCPUs (AMD EPYC), summing to 2.6 min.", "Together these used 6.4 vCPU-hours."]}}